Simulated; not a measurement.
{"formula": "W11MoO36", "space_group": "Pmmm", "property": "point defect", "of": {"defect": "W vacancy", "site": ["W", "2r", 0, 0.5, 0.2501]}, "method": {"name": "r²SCAN supercell at one k-point, searched from several starting structures in PBEsol, corrected for its size, and set against HSE06's band edges", "program": "VASP 6.6.1, with our DFT code for the band edges and the permittivity, and pydefect 0.10.1 for the correction", "known_error": "This sort of defect wasn't checked systematically, but donors' levels deeper than 0.1 eV were 0.4 eV from measured ones on average, and anion vacancies' 0.6 eV; formation energies were 0.5 eV off for Schottky and Frenkel pairs, nearly all in halides, and a like calculation of neutral oxygen vacancies was 0.8 eV off."}, "notes": ["The band edges are HSE06's, by our DFT code, 1.6 eV apart. Aligned by the mean electrostatic potential, HSE06's valence-band top lies 0.69 eV below r²SCAN's, and its conduction-band bottom 0.15 eV above r²SCAN's, whose gap is 0.74 eV with the supercell's settings. These values leave out spin–orbit coupling, which narrows the ground state's gap by 0.05 eV. Unless it is said below, a deep level stays put while those edges move, so its depth changes by that edge's shift.", "But for a few atoms, the crystal's cell is nearly 4 copies of a smaller one. The smaller cell's bands and phonon branches are folded into this one's zone, so a gap may be direct, or a state or mode lie at Γ, only by that folding.", "Only the nearest neighbours are listed, so longer bonds may be left out."], "caution": "Some of these results are doubtful; see the notes after them.", "structure": {"cell": {"a": 3.796, "b": 7.382, "c": 25.565}, "sites": [["W", "1a", 0, 0, 0], ["W", "2r", 0, 0.5, 0.2501], ["W", "4u", 0, 0.2501, 0.3751], ["W", "4u", 0, 0.25, 0.125], ["Mo", "1c", 0, 0, 0.5], ["O", "1b", 0.5, 0, 0], ["O", "1d", 0.5, 0, 0.5], ["O", "2q", 0, 0, 0.1429], ["O", "2q", 0, 0, 0.3572], ["O", "2r", 0, 0.5, 0.1071], ["O", "2r", 0, 0.5, 0.3931], ["O", "2t", 0.5, 0.5, 0.2501], ["O", "4u", 0, 0.1779, 0.4464], ["O", "4u", 0, 0.1787, 0.0536], ["O", "4u", 0, 0.3214, 0.1965], ["O", "4u", 0, 0.3212, 0.3036], ["O", "4v", 0.5, 0.2501, 0.3752], ["O", "4v", 0.5, 0.25, 0.125]], "relaxed_in": "r²SCAN", "starting_structure": "a calculated one from the Materials Project"}, "values": {"stable_charges": null, "transition_levels": null}, "ground_state": {"method": "r²SCAN", "program": "our DFT code", "energy_above_hull_meV_per_atom": 53, "magnetic_order": "none"}, "notes_on_the_results": {"notes": ["By its imaginary polar vibration the perfect crystal would distort at 0 K, and these numbers are for the undistorted form.", "Charges from +2 to −6 were calculated, in a supercell of 192 atoms whose images lie 10.6 Å apart. There, at one mean-value k-point, away from Γ, VASP relaxed 61 defect structures with PBEsol, and then, with r²SCAN, the best at each charge that the defect held. A relaxation stops, often at its first step in the second functional, once it is predicted to gain under 4 meV more in the first or 8 meV in the second, and that gain is counted. One that runs out of steps may have up to 50 meV left. The size correction (after Kumagai and Oba) uses a static permittivity taken as over 200. In our DFT code's perturbation theory with r²SCAN a polar vibration is imaginary, at 404i cm⁻¹, so the crystal has no static permittivity of its own, and that vibration is taken as real and very soft. Of three sites it is on the one that is lowest at a charge of −6, by 0.38 and 1.60 eV in PBEsol. Its other charges were started only there, and on another site its levels may differ. Of the four sites that W has, only three were calculated.", "In our DFT code's perturbation theory with r²SCAN a polar vibration at Γ is imaginary, at 404i cm⁻¹, so the crystal would distort, unless zero-point motion or heat holds it. The numbers below are for its undistorted form, and may include some of that distortion's gain. Any correction for the cell's size uses a stand-in for its permittivity. So they are printed only as calculated, and, whatever is said below, none counts as a value.", "The defect's levels aren't settled, since at a charge of −4 a run didn't finish or didn't settle.", "The study goes on without counting those runs of the defect, so none of the numbers below is settled. Started from the distortion around one of the defect's states, the perfect supercell falls by 4.52 eV in PBEsol, and each state's energy may hold a gain of that kind. As the Fermi level rises through the gap, the defect's charge goes from +2 to −1. (+2/−1) lies 1.16 eV above the valence-band top and 0.41 eV below the conduction-band bottom. It takes more than one electron at once (negative U), and there the charge +1 lies 0.20 eV higher and 0 lies 0.23 eV higher.", "At a charge of −1, with one unpaired electron and 92% of the atoms' spin on three O, one O atom nearby moves 1.7 Å, and then has 2 O at 1.32 to 1.38 Å. At a charge of +2, one O atom nearby moves 1.7 Å, and then has 1 O at 1.23 Å, while one other O atom moves 1.0 Å towards the site, and 4 atoms have between them formed 2 O–O bonds of 1.22 Å.", "Formation energy, not settled: −1.90 eV with the Fermi level in mid-gap (−3.47 eV at the valence-band top and −1.56 eV at the conduction-band bottom), under the conditions of growth that favour the defect most, with a chemical potential, counted from the element at 0 K, of −5.95 eV for W, in equilibrium with O₂ gas at 1000 K and 1 bar and solid WO₃ from the Materials Project. Under the conditions that favour it least, it costs 0.36 eV more. Where the energy is below zero, the defect would form until it had moved the Fermi level. These energies put the crystal 53 meV per atom above its competing phases of other formulas, so it is taken as level with them, which narrows the chemical potentials' range or fixes them.", "At a charge of −1 the defect can capture a hole from the valence-band top, which frees 0.93 eV. Its luminescence isn't settled, since the run at a charge of 0 with the atoms held didn't finish. This capture is at the level (0/−1), 0.93 eV above the valence-band top and 0.65 eV below the conduction-band bottom. That isn't among the levels above, since the state at a charge of 0 misses being stable by 0.23 eV where it comes nearest. In that state, one O atom nearby moves 1.7 Å, and then has 2 O at 1.28 Å, while one other O atom moves 0.9 Å.", "At a charge of +2 and −4 at least one starting structure didn't settle, or rearranged the whole cell, and is left out. At a charge of −4 or above, the vacancy's holes can bond the anions around it in many ways. So further starting structures brought those anions together, or moved one towards the empty site. The most promising new structures, if any, were also relaxed in r²SCAN, and count where it finds them clearly lower. A still lower one isn't ruled out. Not every starting structure settled in the search for a distortion that traps an electron at a charge of +2, so a lower state at a charge of +1 may have been missed.", "These further numbers aren't settled. At a charge of +1 the search for a trapped electron found one that is bound by 0.56 eV, but its level reached the gap's other edge, where this method can't follow it. The distortion that traps the electron costs 0.19 eV, so that its light would peak at 0.82 eV.", "The remaining notes are on the crystal's structure and ground state.", "At its size, the gap in r²SCAN is typically 20 to 40% too narrow, by our tests, and can be under half the real one."]}, "run_times": {"this_property": ["Our DFT code, r²SCAN single point (48 atoms, 18 k-points): 31 s on 4 vCPUs (AMD EPYC).", "Our DFT code, HSE06 single point with band energies (48 atoms, 18 k-points, bands at 5 k-points): 5.6 min on 32 vCPUs (Intel Xeon).", "Our DFT code, r²SCAN single point with band energies (48 atoms, 30 k-points, bands at 4 k-points): 21 s on 16 vCPUs (AMD EPYC).", "Our DFT code, r²SCAN DFPT Γ-point phonons, permittivity and Born charges with their ground state (48 atoms, 24 k-points, 100-point k-mesh for the density and further k-points of its own for the field's response): 24 s on one H100 GPU.", "pydefect, finite-size charge corrections, 66 runs: 2 to 9 s each on 4 vCPUs, summing to 4.4 min.", "Its runs, timed or not, include those on the perfect crystal, and any on an element, but not those behind its hull of competing phases."]}}